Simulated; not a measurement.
{"formula": "CaPt2Sn4", "space_group": "Pnma", "property": "Mössbauer parameters", "of": {"nucleus": "119Sn"}, "method": {"name": "r²SCAN", "program": "dft", "known_error": "In our tests its isomer shifts missed 27 measured ones by 0.12 mm/s on average, and its splittings were typically a quarter off, and too large for tin(II)."}, "notes": ["The parameters are for atoms at rest. Velocities are for the γ ray of 23.87 keV. The splitting has the sign of eQVzz, for the excited level's tabulated quadrupole moment Q of −132 mb (Stone, IAEA, INDC(NDS)-0833, 2021). A site's number counts its element's sites in the structure's order.", "The isomer shift is against CaSnO₃ or SnO₂, from the density at the nucleus by a straight line that is fitted to the measured shifts of 27 sites. How well it ranks similar crystals hasn't been tested.", "Spin–orbit coupling is left out, which can move the gradients at and beside Pt and Sn. In our tests it moved some heavy elements' by next to nothing, and Bi's in Bi₂Se₃ by over half.", "The remaining notes are on the crystal's structure and ground state.", "r²SCAN puts grey tin, the reference for Sn, about 0.1 eV per atom too far below white tin, the metal (against the real difference in Mehl et al., arXiv:2010.07168). So a metal's formation energy can be about 0.1 eV too high for each Sn atom, as our fit to measured intermetallics also finds, with a wide scatter. That changes its energy above the hull only where elemental Sn is a competing phase."], "structure": {"cell": {"a": 18.652, "b": 4.448, "c": 7.514}, "sites": [["Ca", "4c", 0.1438, 0.25, 0.0329], ["Pt", "4c", 0.2146, 0.25, 0.5445], ["Pt", "4c", 0.4644, 0.25, 0.7465], ["Sn", "4c", 0.0659, 0.25, 0.4802], ["Sn", "4c", 0.307, 0.25, 0.25], ["Sn", "4c", 0.3176, 0.25, 0.8277], ["Sn", "4c", 0.4656, 0.25, 0.3731]], "relaxed_in": "r²SCAN", "starting_structure": "a calculated one from the Alexandria database"}, "values": {"sites": {"Sn1": {"isomer_shift_mm_per_s": 2.36, "quadrupole_splitting_mm_per_s": 0.38, "Vzz_1e21_V_per_m2": -4.51, "asymmetry": 0.38, "Vzz_axis": "at 13° to its shortest bond (to Pt)"}, "Sn2": {"isomer_shift_mm_per_s": 2.03, "quadrupole_splitting_mm_per_s": -1.08, "Vzz_1e21_V_per_m2": 12.7, "asymmetry": 0.36, "Vzz_axis": "at 88° to its shortest bond (to Pt)"}, "Sn3": {"isomer_shift_mm_per_s": 2.07, "quadrupole_splitting_mm_per_s": -0.61, "Vzz_1e21_V_per_m2": 7.01, "asymmetry": 0.6, "Vzz_axis": "at 42° to its shortest bond (to Pt)"}, "Sn4": {"isomer_shift_mm_per_s": 2.0, "quadrupole_splitting_mm_per_s": -0.96, "Vzz_1e21_V_per_m2": 11.5, "asymmetry": 0.19, "Vzz_axis": "at 87° to its shortest bond (to Pt)"}}, "mean_isomer_shift_mm_per_s": 2.11}, "ground_state": {"method": "r²SCAN", "program": "dft", "energy_above_hull_meV_per_atom": 35, "magnetic_order": "none"}, "notes_on_the_results": {"notes": ["At Sn1, a coarser mesh of k-points changes the quadrupole splitting by 0.02 mm/s.", "At Sn3, a coarser mesh of k-points changes the quadrupole splitting by 0.03 mm/s.", "By Löwdin's projections, Sn2's valence shell holds 1.46 s and 2.74 p electrons, of which the p orbital along the axis of Vzz holds 0.81 electrons, and the two across it 0.97 each on average; Sn3's valence shell holds 1.47 s and 2.69 p electrons, of which the p orbital along the axis of Vzz holds 0.83 electrons, and the two across it 0.93 each on average; Sn4's valence shell holds 1.45 s and 2.73 p electrons, of which the p orbital along the axis of Vzz holds 0.81 electrons, and the two across it 0.96 each on average. These counts move charge from anions to cations, so they compare only between sites with like neighbours, and to about 0.03 electron. In our tests an imbalance of under 0.2 electron followed the gradient poorly. In a few test crystals an s electron was worth about +3.6 mm/s of shift, and a p electron −0.4."]}, "run_times": {"this_property": ["r²SCAN single point with electric field gradients, 2 runs (28 atoms): 28 s (100 k-points) and 45 s (160 k-points) on 16 vCPUs (Intel Xeon).", "r²SCAN single point (28 atoms, 140 k-points): 80 s on 16 vCPUs (Intel Xeon).", "Together these used 41 vCPU-minutes."]}}